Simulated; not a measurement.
{"formula": "EuOs4Sb12", "space_group": "Im-3", "property": "relaxed structure and ground state", "method": {"name": "RPBE", "program": "dft", "in_general": "The crystal is relaxed with density functional theory in a plane-wave PAW code, using RPBE, a GGA functional, with spin. DFT starts from a learned potential's guess (PET-MAD or PET-OMat) where that lies near the starting structure, and from the starting structure too where the guess goes far. A few collinear magnetic orders are tried wherever a moment survives, and the relaxation keeps the starting symmetry unless such an order lowers it. All this is at 0 K, for perfectly ordered crystals, without zero-point energy, spin–orbit coupling, a Hubbard U or long-range dispersion forces."}, "notes": ["Eu's 4f electrons are in the valence. Functionals often place such levels poorly, and we haven't tested RPBE on them."], "structure": {"cell": {"a": 9.493}, "sites": [["Eu", "2a", 0, 0, 0], ["Os", "8c", 0.25, 0.25, 0.25], ["Sb", "24g", 0, 0.1573, 0.34]], "relaxed_in": "RPBE", "starting_structure": "a calculated one from the Materials Project", "before_relaxation": {"space_group": "Im-3", "cell": {"a": 9.659}, "sites": [["Eu", "2a", 0, 0, 0], ["Os", "8c", 0.25, 0.25, 0.25], ["Sb", "24g", 0, 0.1569, 0.3396]]}}, "values": {"volume_Å3_per_atom": 25.16, "density_g_per_cm3": 9.22, "formation_energy_eV_per_atom": -0.117, "band_gap_eV": 0.0, "magnetic_order": "ferromagnetic", "net_spin_moment_μB_per_formula_unit": 6.12, "largest_atomic_spin_moment_μB": 6.82}, "notes_on_the_results": {"notes": ["Relaxed EuOs₄Sb₁₂: space group Im-3, 17 atoms in the primitive cell, 25.16 Å³ per atom, 9.22 g/cm³", "Neighbours: Eu has 12 Sb at 3.56 Å [distorted icosahedron]. Os has 6 Sb at 2.67 Å [octahedron, angles 84 to 96°]. Sb has 2 Os at 2.67 Å (125° apart), 2 Sb at 2.99 and 3.04 Å and 1 Eu at 3.56 Å.", "Formation energy: −0.117 eV per atom, from hcp Eu (space group P6_3/mmc, ferromagnetic in RPBE; RPBE puts this form 24 meV per atom lower than bcc Eu), hcp Os (space group P6_3/mmc) and rhombohedral Sb (space group R-3m).", "Magnetism: ferromagnetic, with a net moment of 6.12 μB per formula unit (μ₀M = 0.167 T). The moments within atomic spheres, whose radii are about 0.4 of each atom's shortest bond and so grow with it, are Eu 6.82, Os −0.09 μB.", "This is the lowest state found from four collinear starts. On the structure relaxed from parallel spins, rougher runs with fewer k-points give the states these energies in meV per Eu, by the share of Eu–Eu pairs that are opposed: parallel, 0; all at 8.22 Å, +12.4; half at 8.22 Å, +12.5; 3/4 at 8.22 Å, +12.6. With the full k-points, and relaxed only where that promised a gain, the best other state lies 9.0 meV per Eu higher.", "Band gap (RPBE): none, so it is a metal. The density of states at the Fermi level, averaged over about 0.1 eV, is 0.94 per eV per atom. Its spin polarisation is 27%, in favour of the majority spin."]}, "run_times": {"this_calculation": ["RPBE single point, 5 runs (17 atoms, spin-polarised): from 11 s (3×3×3 k-mesh) to 40 s (6×6×6 k-mesh) on 4 vCPUs (Intel Xeon), summing to 2.0 min.", "RPBE single point, 4 runs (spin-polarised): from 15 s (34 atoms, 54 k-points, light settings) to 1.8 min (68 atoms, 32 k-points, light settings) on 16 vCPUs (AMD EPYC), summing to 3.1 min.", "RPBE relaxation (17 atoms, 5×5×5 k-mesh, spin-polarised, 5 steps): 14 s on 16 vCPUs (AMD EPYC).", "RPBE single point with band energies (17 atoms, 6×6×6 k-mesh, bands at 35 k-points, spin-polarised): 14 s on 16 vCPUs (AMD EPYC).", "Together these used 65 vCPU-minutes."]}}